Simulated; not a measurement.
{"formula": "RbNa2NiO2", "space_group": "I4/mmm", "property": "magnetic ground state among collinear orders", "method": {"name": "r²SCAN", "program": "dft", "known_error": "On insulators without a U in our tests, it told rightly whether a magnet has a net moment or is an antiferromagnet in 124 of 135, missed measured ordered moments by 0.4 μB on average, and gave an order to 9 of 22 that really have none. Its competing phases and elements may have used any of our builds. Put on one zero, their energies agreed within 0.13 meV per atom in nine of ten, but about one magnetic run in fifty ended in another state."}, "notes": ["The moments are spins alone, and a site's is that within a sphere whose radius is about 0.4 of its atom's shortest bond."], "caution": "Some of these results are doubtful; see the notes after them.", "structure": {"cell": {"a": 4.619, "c": 9.465}, "sites": [["Rb", "2a", 0, 0, 0], ["Na", "4d", 0, 0.5, 0.25], ["Ni", "2b", 0, 0, 0.5], ["O", "4e", 0, 0, 0.3139]], "relaxed_in": "r²SCAN", "starting_structure": "a calculated one from the Materials Project"}, "values": {"magnetic_order": "antiferromagnetic", "kind_of_order_is_decided_in_this_method": false, "net_moment_μB_per_formula_unit": 0.0, "site_moments_μB": {"Ni": [0.81, -0.81], "O": [0.1, -0.1]}, "list_of_orders_from_another_structure_or_filling": [{"order": "the ground state's order (spins opposed in half of the Ni–Ni pairs at 4.61 Å and half at 5.74 Å)", "energy_meV_per_magnetic_atom": -178}, {"order": "spins opposed in all of the Ni–Ni pairs at 4.61 Å and half at 5.74 Å", "energy_meV_per_magnetic_atom": -175}, {"order": "parallel spins", "energy_meV_per_magnetic_atom": 0}, {"order": "spins opposed in none of the Ni–Ni pairs at 4.61 Å and all at 5.74 Å", "energy_meV_per_magnetic_atom": 36}]}, "ground_state": {"method": "r²SCAN", "program": "dft", "energy_above_hull_meV_per_atom": 21}, "notes_on_the_results": {"notes": ["By their coarse meshes of k-points, the list's energies can be several meV off.", "The magnetic order is undecided, since the lowest states are too close to rank with confidence. One of them has a net moment of 1.0 μB per formula unit, and the values are for another. Spins are opposed in half of the Ni–Ni pairs at 4.62 Å and in half at 5.75 Å. The spins form alternating (101) layers, 4.2 Å apart.", "This is the lowest state found from five collinear starts. The list's distances and energies, per Ni, are from rougher runs with fewer k-points, on the structure to which parallel spins first relaxed. With the two compared states relaxed and with the full k-points, this state lies 0.5 meV per Ni below parallel spins. The gap depends on the order: in r²SCAN and on the same k-points, another state, with a net moment of 1.0 μB per formula unit, has a gap that is 0.10 eV narrower. The list leaves out the state without moments, which lies at +324. In the list, the states at 0 and +36 are metals.", "Parallel spins gain 181 meV per Ni by a distortion that changes the crystal's symmetry, to which an opposed order led, and the comparison allows for that.", "In its magnetic order, a distortion strains the crystal by up to 0.3% and shifts atoms by up to 0.03 Å, which is averaged out in the structure that is given.", "The list is from before parallel spins gained 181 meV per Ni, so its differences hold much of that gain, and aren't couplings of the spins.", "Without a U, the gap in r²SCAN of a compound with moments on an open d shell can be several times too narrow."]}}